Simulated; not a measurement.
{"formula": "La2RuPd", "space_group": "P4/mmm", "property": "optical response and colour of a metal", "method": {"name": "r²SCAN", "program": "dft", "known_error": "In our tests on 21 metals, its reflectance near 633 nm missed the measured one by 4 percentage points in the median, but by 19 to 28 in copper, TiN and AuAl₂, and in an earlier test by 38 in VN."}, "notes": ["The spectrum is that of independent particles, without local fields or spin–orbit coupling. The free electrons' damping isn't calculated, but taken as 0.1 eV. The transitions between bands are smeared by 0.1 eV, and their lifetimes, which would smooth peaks and dips, are left out.", "A reflectance is a flat surface's at normal incidence, and the colour is that of its mirror reflection in daylight. They and ε are means over polarisations. The film is free-standing and has that mean ε, and the sunlight is AM1.5G. The sphere is far smaller than the wavelength, and a value for a range is a mean over photon energy.", "r²SCAN misplaces the f levels of La, so the transitions from or to them are unreliable.", "The lowest plasmon is taken as the first energy at which ε₁ rises through zero with an ε₂ under 2, or under 5 if that zero is sharp. The strongest peak of energy loss can lie far higher. Over 8 eV ε₁ often grazes zero, so the plasmon can be many eV wide, and another zero could have counted. Its energy hasn't been tested against measurement."], "values": {"unscreened_plasma_energy_of_free_electrons_eV": 3.29, "least_unscreened_plasma_energy_over_polarisations_eV": 3.22, "polarisation_of_plasmon_and_onset": "none, as they are those of the mean ε", "lowest_plasmon_eV": 11.06, "interband_onset_eV": null, "reflectance_percent": {"450 nm": 53, "550 nm": 57, "633 nm": 54, "650 nm": 54}, "permittivity_at_633_nm": {"ε1": 3.4, "ε2": 24}, "interband_ε2": {"0.5 eV": 56, "0.75 eV": 65, "1 eV": 52, "1.25 eV": 31, "1.5 eV": 25, "2 eV": 24, "3 eV": 14, "5 eV": 8.4}, "colour_CIELAB": {"L*": 80, "a*": -2, "b*": 4, "C*": 4}, "sunlight_absorbed_by_an_opaque_piece_percent": 41, "daylight_through_a_10_nm_film_percent": 20, "width_of_hyperbolic_range_eV": 0.0, "absorption_of_a_small_sphere_in_water_um2_per_um3": {"400 to 700 nm": 14, "700 to 1350 nm": 4.8}, "mean_interband_ε2_from_800_to_2500_nm": 47}, "structure": {"cell": {"a": 3.558, "c": 7.423}, "sites": [["La", "2g", 0, 0, 0.2381], ["Ru", "1c", 0.5, 0.5, 0], ["Pd", "1d", 0.5, 0.5, 0.5]], "relaxed_in": "r²SCAN", "starting_structure": "a calculated one from the Alexandria database"}, "ground_state": {"method": "r²SCAN", "program": "dft", "energy_above_hull_meV_per_atom": 58, "magnetic_order": "none"}, "notes_on_the_results": {"notes": ["The free electrons' plasma energy is 3.29 eV (3.2 across c and 3.4 along c). The mean ε₁ first rises through zero at 0.35 eV, but with an ε₂ of 55 that is too damped to count as a plasmon. The lowest zero that is sharp, or has little loss, is the plasmon at 11.06 eV.", "Up to 8 eV, the mean ε₂ of the transitions between bands has a local peak of 67 at 0.7 eV. It is already over 1 at 0.3 eV, the lowest energy that is looked at, so no onset is given. A clear window, in which it stays under 1 just above the plasmon, is looked for only where the plasmon lies under 5 eV.", "The absorption of a small sphere of it in water has no strong, clear peak between 0.5 and 5 eV, but rises to 64 μm² per μm³ by 5 eV. The sphere's plasmon needs ε₁ near −3.5 and a small ε₂.", "From 0.91 eV to 1.76 eV, ε₁ is negative for one polarisation and positive for another, and that is the widest of several such stretches. But to count as hyperbolic it has to be larger in size than ε₂ in both, and no such range is 0.05 eV wide. Within that stretch it comes nearest at 1.41 eV, where ε is −5.4 + 26i across c and 5.7 + 28i along c."]}, "run_times": {"this_property": ["r²SCAN single point with independent-particle optics (4 atoms, 576 k-points, 90 bands, k·p interpolation between the k-points): 47 s on 4 vCPUs (AMD EPYC)."]}}